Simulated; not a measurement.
{"formula": "TlCuSe2", "space_group": "I-42d", "property": "relaxed structure and ground state", "method": {"name": "PBE", "program": "dft", "in_general": "The crystal is relaxed with density functional theory in a plane-wave PAW code, using PBE, a GGA functional, with spin. DFT starts from a learned potential's guess (PET-MAD or PET-OMat) where that lies near the starting structure, and from the starting structure too where the guess goes far. A few collinear magnetic orders are tried wherever a moment survives, and the relaxation keeps the starting symmetry unless such an order lowers it. All this is at 0 K, for perfectly ordered crystals, without zero-point energy, spin–orbit coupling, a Hubbard U or long-range dispersion forces."}, "values": {"volume_Å3_per_atom": 26.69, "density_g_per_cm3": 6.62, "formation_energy_eV_per_atom": -0.232, "band_gap_eV": 0.0, "magnetic_order": "none"}, "structure": {"cell": {"a": 5.963, "c": 12.007}, "sites": [["Tl", "4a", 0, 0, 0], ["Cu", "4b", 0, 0, 0.5], ["Se", "8d", 0.298, 0.25, 0.125]], "relaxed_in": "PBE", "starting_structure": "a measured one from the Crystallography Open Database", "before_relaxation": {"space_group": "I-42d", "cell": {"a": 5.844, "c": 11.623}, "sites": [["Tl", "4a", 0, 0, 0], ["Cu", "4b", 0, 0, 0.5], ["Se", "8d", 0.27, 0.25, 0.125]]}}, "measured": ["Measured at an unlisted temperature: a = 5.844 Å and c = 11.623 Å (Hahn et al., Zeitschrift für anorganische und allgemeine Chemie 271, 153, 1953; COD 1542209). The relaxed volume is 7.5% larger. In the measured cell, the relaxed fractional coordinates put every atom within 0.17 Å of its measured place."], "notes_on_the_results": {"notes": ["Relaxed TlCuSe₂: space group I-42d, 8 atoms in the primitive cell, 26.69 Å³ per atom, 6.62 g/cm³", "Neighbours: Tl has 4 Se at 2.76 Å [TlSe₄ tetrahedron, angles 107 to 114°]. Cu has 4 Se at 2.43 Å [CuSe₄ tetrahedron, angles 104 to 112°]. Se has 2 Cu at 2.43 Å (121° apart) and 2 Tl at 2.76 Å.", "DFT ends in this structure both from the starting structure and from a learned potential's guess.", "Formation energy: −0.232 eV per atom, from hcp Tl (space group P6_3/mmc), fcc Cu (space group Fm-3m) and trigonal Se (space group P3_121).", "Magnetism: no moments. No lower state came from starting with parallel spins.", "Band gap (PBE): none, as the valence and conduction bands overlap, by at least 0.09 eV. The density of states at the Fermi level, averaged over about 0.1 eV, is 0.10 per eV per atom."]}, "run_times": {"this_calculation": ["PBE single point, 6 runs (8 atoms): from 6 s (147 k-points, light settings) to 16 s (75 k-points, spin-polarised) on 4 vCPUs, summing to 63 s.", "PBE relaxation, 2 runs (8 atoms, 5 steps): 8 s (75 k-points) and 16 s (200 k-points) on 4 vCPUs (AMD EPYC).", "PBE single point with band energies, 3 runs (8 atoms, 200 k-points): from 7 s (bands at 7 k-points) to 22 s (bands at 112 k-points) on 4 vCPUs (AMD EPYC), summing to 36 s.", "PBE single point with band energies (8 atoms, 200 k-points, bands at 301 k-points): 19 s on 16 vCPUs (AMD EPYC).", "Together these used 13 vCPU-minutes."]}}